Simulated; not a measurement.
{"property": "capture of carriers at a defect's level", "host": "anatase TiO₂", "formula": "TiO2", "space_group": "I4_1/amd", "defect": "N on a site of O", "symbol": "N_O", "level": "(+6/+5)", "method": "Every value is calculated by DFT, and not measured, in our plane-wave PAW DFT code. Each is under its method's name: the screened hybrid HSE06; DD-r²SCAN, which is r²SCAN with a share of 1/ε∞ = 0.166 of unscreened exact exchange; the middle-range hybrid HISS; or plain r²SCAN, whose gap is too narrow. The cell has 162 sites, on r²SCAN's lattice, with one mean-value k-point and smooth cutoffs centred on 510 eV (HSE06 and HISS) and 540 eV (DD-r²SCAN and r²SCAN). Each charge's start came from a search of many sites, shapes and spins in r²SCAN and HSE06, on an earlier build. HSE06 relaxed those starts. To find two states that a downhill path joins, one charge's structure is then given the other charge and relaxed. Each method relaxed both states at those spins, and followed each along the line through the minima, with closed shells kept unpolarised. Lower electronic states were searched for at both minima's structures, and not at the other points. The points take a looser SCF tolerance than the default, which moved a test's energy by under 0.2 meV. Where the carrier leaves its orbital on the defect, the difference of the two curves is extended as a straight line. Levels have Kumagai and Oba's correction (Phys. Rev. B 89, 195205), and count from that method's own band edges. The ions beyond the cell are added, as a second vibration that a point charge displaces, to the relaxation energies, Huang–Rhys factors, light, barriers and cross-sections. Cross-sections follow Alkauskas, Yan and Van de Walle (Phys. Rev. B 90, 075202), on each method's anharmonic curves. All take HSE06's electron–phonon coupling with the bands within 26 meV of the edge, uncorrected for the cell's charge, and a point charge's Sommerfeld factor at HSE06's harmonic mean mass. That analysis is by our own code. There is no spin–orbit coupling, dispersion term, vibrational entropy or narrowing of the gap by vibrations.", "lab_check": {"result": "This kind missed most of the marks that were set before it was compared with measurements. Only its levels passed. The figures are HSE06's, mostly for Si, Ge and GaN, and no gate oxide or silicon nitride was checked.", "levels": "Passed in HSE06 and DD-r²SCAN, and missed in the other two. 55 of 57 were found, and missed by 0.13 eV on average (10% of the gap), and by up to 0.67. DD-r²SCAN's missed by 0.13, HISS's by 0.18 and r²SCAN's by 0.28. Differences within a host missed by 0.14 eV, which is 90% of their mean size, though those over 0.2 eV had the right sign in 93% of pairs. The only three in oxides (Ga₂O₃ and ZnO) were all about 0.4 eV too shallow (34 to 71% of their depth). HSE06's gaps of GaN and AlN are 8% too narrow, and the other hybrids' 5 to 16% too wide. Oxides' gaps may be further off.", "relaxation_energies": "Missed. 20 were too large by 0.17 eV on average (53% of the measured mean), as an offset and not a factor, and the other hybrids' were larger still. In GaN about 0.07 eV of that comes from how the measured ones are defined. Changes within a host were good to 28%, and those over 0.1 eV had the right sign in 96% of pairs. Ten phonon energies were 37% too low, largely as they leave out the ions beyond the cell.", "light": "Missed. All 16 energies were too low, by 0.45 eV on average (17%; DD-r²SCAN's missed by 12% and HISS's by 11%) and by up to 1.3 in ZnO, though changes over 0.2 eV within a host all had the right sign. Ten widths in GaN were within 11% on average, but their order was unreliable.", "cross_sections": "Missed badly. 30 of 44 got a value. The 16 that release under three times their relaxation energy were off by a median factor of 10, and by up to 10⁵. The other 14 were off by a median factor of about 6,000, and by up to 10¹⁰ or more, nearly all too low, as were all 7 at attractive centres.", "barriers": "Missed. The cross-sections' own had a value for only 11, which missed by 0.02 eV on average, or as much as their size. Of the 16 classical barriers on the curves, 8 were under 0.1 eV, and the rest were 0.12 to 2.3 eV. So a high barrier or a small cross-section here doesn't show that the real capture is slow."}, "known_error": "A random sample, of 69 levels of 25 defects, was repeated in HSE06 in a cell about twice as large, at one k-point. In gaps over 2 eV the levels moved by 0.3% of the gap on average, the relaxation energies by 1.5% of their mean and the barriers by 5% of theirs. In narrower gaps those were 1.3%, 7% and 27%, the last mostly in a few cases. Cross-sections typically moved under twofold, but at worst by over 10⁵ (in Ge). By the later, fuller set of those repeats, about one in nine distances between the minima, and one in seven Huang–Rhys factors, moved by 10% or more. Searching 26 crossings in all coordinates changed their barriers by about 20% of their mean, and lowered 5 by over 0.1 eV. In a small cell, VASP's HSE06 repeated 172 sums of the two relaxation energies to 0.3% of their mean in the wider gaps, and to 0.5% in the narrower. In one more it ended in another electronic state, and was 55% higher. A barrier that rests on an extended curve is rough. Searching 61 defects again, with three times the random moves, found a lower state at 7 of their 183 stable charges (4%).", "definitions": "Q is the mass-weighted distance along the straight line from the higher charge's minimum (x = 0) to the lower's (x = 1). A charge's relaxation energy is its energy at the other's structure above its own minimum. Its phonon energy is from the cell's curvature along Q about that minimum, and its Huang–Rhys factor counts the phonons in its relaxation. A barrier on the curves is the least classical energy at which the two states meet, with the carrier at its band's edge. Tunnelling or a crossing off the line can make a real activation energy far lower, and a repulsive centre's field adds to it. Marcus's is (released − λ)²/4λ, for the mean relaxation energy λ, where the two are within twofold. A capture is inverted if it releases more than the final charge's relaxation energy. Light's energies are vertical ones, between the level and that band's edge. They're given where they lie in the gap and both charges keep the carrier on the defect, and don't show that it glows. A width is at half height, for a Gaussian. It takes one vibration along the line for all those in the cell, and so is narrower than they would give wherever soft and stiff ones both take part. A cross-section is for direct capture by many phonons alone, into one final structure, and is the coefficient over √(3kT/m), with the density-of-states mass. It leaves out capture through excited or hydrogen-like states, other vibrations, Auger capture and light, so a real one can be far larger. The carrier is taken to be in its band, though many oxides trap holes by themselves. A host's atom between the sites, with an empty site beside it, has sometimes just swung aside by about 1 Å, with its bonds whole. A small v is a vacancy.", "notes_with_values_in_HSE06_unless_they_name_another_method": ["In this host HSE06 traps a hole with no defect, about 0.51 eV from its band's edge. So a defect binds one only by as much as its level is deeper than that.", "Some of these results are doubtful; see the notes after them."], "band_gap_eV": {"HSE06": 3.68, "DD-r²SCAN": 3.97, "HISS": 4.47, "r²SCAN": 2.52}, "level_above_valence_band_eV": {"HSE06": 0.44, "DD-r²SCAN": 0.64, "HISS": 0.99, "r²SCAN": -0.2}, "distance_between_the_minima_u½Å": {"HSE06": 2.25, "DD-r²SCAN": 2.28, "HISS": 2.37, "r²SCAN": 1.9}, "longest_move_of_an_atom_Å": {"HSE06": 0.18, "DD-r²SCAN": 0.18, "HISS": 0.19, "r²SCAN": 0.15}, "part_of_each_relaxation_energy_from_ions_beyond_the_cell_eV": 0.24, "states": [{"charge": 6, "net_spin_μB": 1, "structure_in_HSE06": "One N lies between the sites, with 2 O at 1.24 to 1.26 Å and 1 Ti at 2.70 Å. A 3-fold site of O is empty, 2.07 Å from the N. Of the host's other atoms, these have drawn apart: Ti–O from 1.99 to 2.69 Å, Ti–O from 1.93 to 2.93 Å and Ti–O from 1.99 to 2.62 Å.", "relaxation_is_a_rough_one_from_an_extended_curve_in": "HSE06, DD-r²SCAN and r²SCAN", "relaxation_energy_eV": {"HSE06": 1.1, "DD-r²SCAN": 1.15, "HISS": 1.47, "r²SCAN": 0.64}, "phonon_energy_meV": {"HSE06": 41, "DD-r²SCAN": 41, "HISS": 44, "r²SCAN": 34}, "Huang_Rhys_factor": {"HSE06": 23.0, "DD-r²SCAN": 25.0, "HISS": 30.0, "r²SCAN": 14.0}}, {"charge": 5, "net_spin_μB": 0, "structure_in_HSE06": "One N lies between the sites, with 2 O at 1.24 to 1.25 Å and 1 Ti at 2.70 Å. A 3-fold site of O is empty, 2.07 Å from the N. Of the host's other atoms, these have drawn apart: Ti–O from 1.99 to 2.70 Å, Ti–O from 1.93 to 2.97 Å and Ti–O from 1.99 to 2.63 Å.", "relaxation_energy_eV": {"HSE06": 1.48, "DD-r²SCAN": 1.5, "HISS": 1.69, "r²SCAN": 1.1}, "phonon_energy_meV": {"HSE06": 48, "DD-r²SCAN": 48, "HISS": 50, "r²SCAN": 47}, "Huang_Rhys_factor": {"HSE06": 28.0, "DD-r²SCAN": 28.0, "HISS": 31.0, "r²SCAN": 21.0}}], "electron_capture": {"reaction": "N_O(+6) + e⁻ → N_O(+5)", "centre": "attractive", "energy_released_eV": {"HSE06": 3.23, "DD-r²SCAN": 3.33, "HISS": 3.48, "r²SCAN": 2.72}, "Marcus's_barrier_eV": {"HSE06": 0.73, "DD-r²SCAN": 0.76, "HISS": 0.57, "r²SCAN": 0.97}, "emitted_light_eV": {"HSE06": 1.75, "DD-r²SCAN": 1.83, "HISS": 1.79, "r²SCAN": 1.61}, "its_width_at_0_K_eV": {"HSE06": 0.66, "DD-r²SCAN": 0.66, "HISS": 0.69, "r²SCAN": 0.62}, "doubts_on_the_cross_section": "An attractive centre often captures much faster through its hydrogen-like states.", "direct_multiphonon_cross_section_at_300_K_cm²": {"HSE06": 5e-21, "DD-r²SCAN": 2e-21, "HISS": 6e-21}, "its_range_among_the_hybrids_in_decades": 0.5, "in_HSE06": {"coupling_eV_per_u½Å": 0.0053, "coupling_taken_at": "N_O(+6)", "Sommerfeld_factor_at_300_K": 16.0, "coefficient_at_300_K_cm³_per_s": 6.3e-14, "cross_section_cm²": {"150 K": 1.2e-21, "450 K": 2.7e-20}, "its_activation_energy_near_300_K_eV": 0.09}}, "hole_capture": {"reaction": "N_O(+5) + h⁺ → N_O(+6)", "centre": "repulsive", "energy_released_eV": {"HSE06": 0.44, "DD-r²SCAN": 0.64, "HISS": 0.99, "r²SCAN": -0.2}, "barrier_rests_on_an_extended_curve_in": "DD-r²SCAN, HISS and r²SCAN", "barrier_on_the_curves_eV": {"DD-r²SCAN": 0.07, "HISS": 0.06}, "Marcus's_barrier_eV": {"HSE06": 0.14, "DD-r²SCAN": 0.09, "HISS": 0.06, "r²SCAN": 0.33}, "absorbed_light_that_frees_the_carrier_eV": {"HSE06": 1.92, "DD-r²SCAN": 2.14, "HISS": 2.68, "r²SCAN": 0.91}, "direct_multiphonon_cross_section_at_300_K_cm²": {"HSE06": 4e-20, "DD-r²SCAN": 3.2e-19, "HISS": 5.2e-19}, "its_range_among_the_hybrids_in_decades": 1.1, "in_HSE06": {"coupling_eV_per_u½Å": 0.034, "coupling_taken_at": "N_O(+6)", "Sommerfeld_factor_at_300_K": 0.00021, "coefficient_at_300_K_cm³_per_s": 3.9e-13, "cross_section_cm²": {"150 K": 8.6e-22, "450 K": 3.1e-19}, "its_activation_energy_near_300_K_eV": 0.14}}, "agreement_between_methods": {"the_level_lies": {"in the gap's lower half": "HSE06, DD-r²SCAN and HISS", "outside the gap": "r²SCAN"}, "the_lower_barrier_on_the_curves_is": {"the hole's": "HSE06, DD-r²SCAN, HISS and r²SCAN"}, "the_electron's_capture_is": {"inverted": "HSE06, DD-r²SCAN, HISS and r²SCAN"}, "the_hole's_capture_is": {"not inverted": "HSE06, DD-r²SCAN, HISS and r²SCAN"}, "range_of_λ_among_the_hybrids_as_percent_of_its_mean": 21}, "atoms_in_HSE06": {"orbital_that_takes_the_carrier": "By Löwdin's projections at x = 0.5 and one k-point, which can make like atoms differ, it has 63% on O9 (mostly p), and 88% on the half of the atoms that is furthest from the defect.", "bonds_and_near_distances_that_change_most_Å_from_+6_to_+5": ["Ti4–O9 2.257 → 1.992", "Ti5–O9 2.045 → 1.913", "Ti6–O9 2.045 → 1.915", "Ti5–O6 1.834 → 1.949", "O11–Ti6 1.834 → 1.945", "O8–Ti4 1.863 → 1.964"], "columns": "atom | place at x = 0, in Å from the defect's middle | move to x = 1, in Å | moments at x = 0 and 1, in μB | Bader charges likewise", "nearest_atoms": ["N1 | -0.17 -1.00 0.21 | 0.00 0.00 0.00 | 0.00 0.00 | 0.62 0.61", "O1 | 0.13 -2.20 0.21 | 0.00 -0.01 0.00 | 0.00 0.00 | -0.69 -0.69", "O2 | -1.42 -0.87 0.22 | 0.00 0.00 0.00 | 0.00 0.00 | -0.73 -0.73", "O3 | 1.46 0.97 -1.25 | -0.02 0.00 0.01 | 0.00 0.00 | -1.16 -1.16", "Ti1 | 0.04 1.01 -2.37 | -0.01 0.00 0.00 | 0.00 0.00 | 2.41 2.41", "Ti2 | 2.34 1.00 0.32 | 0.00 -0.01 0.00 | 0.00 0.00 | 2.42 2.41", "O4 | -1.62 1.05 -1.59 | -0.01 0.00 0.00 | 0.00 0.00 | -1.22 -1.22", "Ti3 | -2.03 1.21 0.25 | 0.00 0.00 0.01 | 0.00 0.00 | 2.37 2.36", "O5 | 0.24 -4.72 -2.66 | -0.05 0.01 -0.01 | 0.04 0.00 | -1.20 -1.21", "Ti4 | 2.06 -6.54 0.30 | 0.00 0.00 -0.09 | 0.00 0.00 | 2.46 2.47", "Ti5 | 0.03 -6.56 -2.23 | 0.16 0.00 0.04 | -0.01 0.00 | 2.45 2.47", "O6 | -1.75 -6.57 -1.79 | 0.03 -0.01 0.01 | 0.00 0.00 | -1.20 -1.21", "O7 | 3.86 -4.67 -2.60 | 0.05 0.02 -0.01 | 0.04 0.00 | -1.20 -1.21", "O8 | 2.05 -6.55 2.16 | 0.00 0.00 0.01 | 0.00 0.00 | -1.19 -1.21", "O9 | 2.06 -6.57 -1.96 | 0.00 -0.01 0.18 | 0.82 0.00 | -0.76 -1.21", "O10 | 3.92 -8.42 -2.59 | 0.05 -0.02 -0.01 | 0.04 0.00 | -1.20 -1.21", "O11 | 5.87 -6.55 -1.78 | -0.04 0.00 0.01 | 0.00 0.00 | -1.20 -1.21", "Ti6 | 4.09 -6.55 -2.21 | -0.16 0.00 0.04 | -0.01 0.00 | 2.45 2.47", "O12 | 0.20 -8.44 -2.62 | -0.05 -0.01 0.00 | 0.03 0.00 | -1.20 -1.20"]}, "curves_in_HSE06": {"columns": "x | Q in u½Å | the cell's energy in eV above its own minimum, of N_O(+6) | of N_O(+5). Brackets mark a point that the curve leaves out, as one charge's electrons are changing their state there or before it, and a dash one that wasn't obtained.", "points": ["-1.56 | -3.51 | 2.608 | 6.837", "-1.15 | -2.59 | 1.405 | 5.072", "-0.76 | -1.71 | 0.604 | 3.525", "-0.38 | -0.85 | 0.148 | 2.247", "0.00 | 0.00 | 0.000 | 1.236", "0.25 | 0.56 | 0.062 | 0.717", "0.50 | 1.13 | 0.239 | 0.329", "0.75 | 1.69 | 0.499 | 0.085", "1.00 | 2.25 | (0.705) | 0.000", "1.32 | 2.98 | (0.846) | 0.157", "1.63 | 3.66 | – | 0.621", "1.92 | 4.32 | – | 1.425", "2.21 | 4.98 | – | 2.632"]}, "host_crystal": {"primitive_cell_Å": ["-3.7775 0.0000 0.0000", "0.0000 -3.7775 0.0000", "1.8888 1.8888 4.7904"], "supercell_matrix": [[2, -1, 2], [1, -2, -2], [4, 1, 1]], "nearest_image_Å": 12.8, "means_over_directions_in_r²SCAN": {"optical_permittivity": 6.02, "static_permittivity": 47.8, "mean_longitudinal_optical_phonon_meV": 100}, "masses_of_one_band_and_valley_in_HSE06": {"electron": {"density_of_states": 0.86, "harmonic_mean": 0.61}, "hole": {"density_of_states": 1.5, "harmonic_mean": 1.4}}}, "notes_on_the_results": {"notes_with_values_in_HSE06_unless_they_name_another_method": ["This N_O(+6) lies 0.55 eV above the lowest that was found at that charge, and so is metastable. The level between the two charges' lowest states is at 1.00 eV from the valence band's edge.", "In N_O(+6), N has left its site.", "N_O(+6) is never the lowest charge (a negative U), by at least 0.48 eV: +7 and +5 are equal at 1.48 eV from the valence band's edge.", "In N_O(+5), N has left its site.", "In HSE06, DD-r²SCAN, HISS and r²SCAN the charge correction of N_O(+6) is large or fits poorly, so the level is less sure.", "In HISS the charge correction of N_O(+5) is large or fits poorly, so the level is less sure.", "In HISS the carrier changes its orbital on the defect between the minima. The curves keep to one orbital, so barriers beyond that change are less sure.", "In r²SCAN an atom ended over 0.25 Å from its start, so the values are for another structure than HSE06's.", "In r²SCAN the level lies outside the gap, so one of the two charges would give up its carrier to a band.", "With no defect, this host traps two holes in HSE06 as an O–O bond, and this level is little deeper than that, if at all. "]}, "run_times": ["HSE06 relaxation and search for lower electronic states in our DFT code, 4 runs (162 atoms): 26 to 42 s each on one H100.", "HSE06 in our DFT code: both charges' relaxations, the points of both curves, and the searches for lower electronic states (162 atoms): 205 s on one H100.", "HSE06 relaxation of the perfect supercell, and band edges in the primitive cell, in our DFT code (162 atoms): 15 s on one H100.", "HSE06 electron–phonon couplings with the band edges in our DFT code (162 atoms): 134 s on one H100.", "DD-r²SCAN in our DFT code: both charges' relaxations, the points of both curves, and the searches for lower electronic states (162 atoms): 247 s on one H100.", "DD-r²SCAN relaxation of the perfect supercell, and band edges in the primitive cell, in our DFT code (162 atoms): 18 s on one H100.", "HISS in our DFT code: both charges' relaxations, the points of both curves, and the searches for lower electronic states (162 atoms): 267 s on one H100.", "HISS relaxation of the perfect supercell, and band edges in the primitive cell, in our DFT code (162 atoms): 43 s on one H100.", "r²SCAN in our DFT code: both charges' relaxations, the points of both curves, and the searches for lower electronic states (162 atoms): 1,034 s on 32 vCPUs (AMD EPYC 9755).", "r²SCAN relaxation of the perfect supercell, and band edges in the primitive cell, in our DFT code (162 atoms): 27 s on 32 vCPUs (AMD EPYC 9755)."]}